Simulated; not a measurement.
{"material": "GaN with B on 16.7% of the cation sites, as a (0001) film at 0% biaxial strain", "wanted": "its permittivity, stiffness and piezoelectric constants", "series": ["GaN with 8 X on cation sites, in a cell of 48 formula units, as a film at 0% strain: the element X changes", "Wurtzites with 8 B on cation sites, in a cell of 48 formula units, as a film at 0% strain: the host changes", "GaN with n B on cation sites, in a cell of 48 formula units, as a film at 0% strain: the number n changes", "GaN with 8 B on cation sites, in a cell of 48 formula units, as a film: the strain changes"], "method": "Plane-wave PAW DFT in our DFT code, at 0 K, in a neutral periodic cell of 48 formula units, Ga40B8N48, with a smooth cutoff centred at 570 eV (510 in HSE06). Structures were searched with the learned potential PET-MAD, and relaxed on the forces of r²SCAN+rVV10. The cations are in one fixed quasi-random arrangement. The film is a bulk cell with no surfaces, whose plane is held at this strain from the same composition's stress-free wurtzite phase (positive is tensile). Its height is free. Values in r²SCAN, PBEsol and LDA are each relaxed again in that functional, on its own lattice. Gaps are between the last filled and the first empty level on four k-points that include Γ, after a search for lower electronic states, and HSE06's are on the r²SCAN+rVV10 structures. Optical permittivities and Born charges are by perturbation theory, on k-points that our DFT code refines. The ions' harmonic response, the stiffness and the Berry phases are by finite differences on a shifted 2×2×2 k-mesh.", "definitions": "Permittivities are relative and at fixed strain, stiffnesses are at fixed field, and piezoelectric constants are the proper ones. All are those of one domain, with no part from moving walls, hopping defects or a change of phase. Axis 3 is c, from a cation to the anion that it bonds along c, and the tensors are averaged about it. d33f = e33/C33 and e31f = e31 − e33·C13/C33 are a clamped film's, kt² = e33²/(e33² + ε₀·ε33·C33), and the sound speed is the longitudinal one at open circuit. Stiffnesses are the slopes of the stress in the strained state, and C13 is that of σ3. The effective polar frequency is that at which one vibration with all the Born charges' strength would give the ions' part of the permittivity. The shifts are means along axis 3, for a field or a strain along it, and linearity is tested only there. Coordinations are Hoppe's effective ones.", "known_errors": ["Mean errors of r²SCAN+rVV10 against measurements at room temperature, with marks that were set beforehand: undoped wurtzites' stiffness, 5% on 15 values (mark 10%); undoped wurtzites' piezoelectric constants, 17% on 6 values (mark 20%); undoped wurtzites' static permittivity, 8% on 5 values (mark 15%); d33 in wurtzite alloys other than AlScN, 57% on 4 values (mark 30%), which misses; their gain in d33, 37% on 6 changes with doping (mark 50%); wurtzites' optical permittivity, 12% on 11 values (mark 10%) and 37% on 5 changes with doping (mark 50%), which misses.", "For GaN alone, the sizes were off by these amounts: static permittivity +0 to +1% (2 values); stiffness −2 to +5% (5 values); optical permittivity +1% (1 value).", "Most alloys' measured values are films' or resonators', and laboratories differ by up to about half, so that error may not all be the method's. Strained films, GaN's piezoelectric constants and hosts other than AlN, GaN and ZnO weren't checked against measurements.", "Against denser k-meshes, in three alloys, the semilocal permittivities, stiffnesses and e33 moved by 0.2% at most, and the shears' e by under 2%.", "In 8 polar cells VASP, along our DFT code's patterns of shifts, differed on average by 12.6% in the ions' part of ε33, 1.2% in e33 and 0.3% in C33.", "In 12 nitride alloys, the standard deviation between two or three quasi-random arrangements was 0 to 8% in e33, 1 to 12% in d33f and 0 to 5% in ε33."], "doubts": ["Some of these results are doubtful; see the notes after them."], "phases": {"wurtzite": {"static_permittivity_33": {"r²SCAN+rVV10": 11.84, "r²SCAN": 11.77, "PBEsol": 12.88, "LDA": 13.45}, "static_permittivity_11": {"r²SCAN+rVV10": 9.95, "r²SCAN": 10.04, "PBEsol": 10.34, "LDA": 9.99}, "optical_permittivity_33": {"r²SCAN+rVV10": 5.6, "r²SCAN": 5.59, "PBEsol": 6.06, "LDA": 5.82}, "optical_permittivity_11": {"r²SCAN+rVV10": 5.35, "r²SCAN": 5.34, "PBEsol": 5.77, "LDA": 5.6}, "e33_C_per_m2": {"r²SCAN+rVV10": -0.02, "r²SCAN": 0.03, "PBEsol": -0.34, "LDA": -1.17}, "e31_C_per_m2": {"r²SCAN+rVV10": -0.41, "r²SCAN": -0.37, "PBEsol": -0.43, "LDA": -0.28}, "e15_C_per_m2": {"r²SCAN+rVV10": -0.22, "r²SCAN": -0.18, "PBEsol": -0.24, "LDA": -0.26}, "d33f_pm_per_V": {"r²SCAN+rVV10": -0.06, "r²SCAN": 0.07, "PBEsol": -0.95, "LDA": -3.83}, "e31f_C_per_m2": {"r²SCAN+rVV10": -0.4, "r²SCAN": -0.38, "PBEsol": -0.34, "LDA": 0.17}, "thickness_coupling_kt2_percent": {"r²SCAN+rVV10": 0.0, "r²SCAN": 0.0, "PBEsol": 0.3, "LDA": 3.6}, "C33_GPa": {"r²SCAN+rVV10": 396, "r²SCAN": 399, "PBEsol": 354, "LDA": 305}, "C11_GPa": {"r²SCAN+rVV10": 406, "r²SCAN": 402, "PBEsol": 387, "LDA": 409}, "C12_GPa": {"r²SCAN+rVV10": 144, "r²SCAN": 140, "PBEsol": 136, "LDA": 147}, "C13_GPa": {"r²SCAN+rVV10": 102, "r²SCAN": 99, "PBEsol": 97, "LDA": 119}, "C44_GPa": {"r²SCAN+rVV10": 109, "r²SCAN": 109, "PBEsol": 103, "LDA": 111}, "sound_speed_along_c_km_per_s": {"r²SCAN+rVV10": 8.15, "r²SCAN": 8.2, "PBEsol": 7.72, "LDA": 7.2}, "gap_eV": {"r²SCAN+rVV10": 2.68, "r²SCAN": 2.62, "PBEsol": 2.28, "LDA": 2.58, "HSE06": 3.56}, "lattice_constants_A": {"r²SCAN+rVV10": [3.07, 5.04], "r²SCAN": [3.076, 5.051], "PBEsol": [3.074, 5.044], "LDA": [3.049, 4.985]}, "what_explains_them_in_r²SCAN+rVV10": {"c_over_a": 1.641, "mean_u": 0.3784, "least_and_most_buckling_of_a_column_A": [0.28, 0.86], "volume_per_cation_site_A3": 20.57, "density_g_per_cm3": 5.966, "by_element": {"Ga": {"coordination": 4.0, "bond_A": 1.934, "bader_charge_e": 1.66, "born_charge_11_33_e": [2.61, 2.77], "shift_against_N_pm_per_MV_per_cm": 0.25, "shift_against_N_pm_per_percent_of_strain": 0.65}, "B": {"coordination": 3.8, "bond_A": 1.624, "bader_charge_e": 2.21, "born_charge_11_33_e": [2.4, 2.42], "shift_against_N_pm_per_MV_per_cm": 0.28, "shift_against_N_pm_per_percent_of_strain": -0.96}, "N": {"coordination": 3.4, "bond_A": 1.828, "bader_charge_e": -1.75, "born_charge_11_33_e": [-2.58, -2.71]}}, "mean_stress_in_the_plane_GPa": 0.0, "effective_polar_frequency_11_33_per_cm": [582, 522], "ions'_part_of_the_permittivity_33": {"linear": 6.25, "between fields of ±1 MV/cm": 6.25}, "with_the_ions_clamped": {"e33_C_per_m2": -0.9, "C33_GPa": 502}, "ions'_part_of_e33_C_per_m2": {"linear": 0.87, "between strains of ±0.5%": 0.84}}, "second_code": {"method": "VASP 6.6.1, in r²SCAN+rVV10 at 600 eV on a shifted 2×2×2 k-mesh, from its own forces, stresses and Berry phases at our DFT code's structure, with the ions free only along our DFT code's patterns of shifts", "ions'_part_of_the_permittivity_33": {"our DFT code": 6.25, "VASP": 6.17}, "e33_C_per_m2": {"our DFT code": -0.02, "VASP": 0.0}, "C33_GPa": {"our DFT code": 396, "VASP": 402}}}}, "changes": {"from": "GaN with B on 16.7% of the cation sites, stress-free", "the wurtzite phase's static permittivity along c": {"r²SCAN+rVV10": 0.0, "r²SCAN": 0.0, "PBEsol": 0.01, "LDA": 0.04, "methods_agree_on_the_sign": "too close to tell"}, "the wurtzite phase's e33, in C/m²": {"r²SCAN+rVV10": 0.0, "r²SCAN": 0.0, "PBEsol": 0.0, "LDA": -0.03, "methods_agree_on_the_sign": "too close to tell"}, "the wurtzite phase's d33 with its plane clamped, in pm/V": {"r²SCAN+rVV10": 0.0, "r²SCAN": 0.0, "PBEsol": 0.0, "LDA": -0.11, "methods_agree_on_the_sign": "too close to tell"}, "the wurtzite phase's thickness coupling kt², in %": {"r²SCAN+rVV10": 0.0, "r²SCAN": 0.0, "PBEsol": 0.0, "LDA": 0.1, "methods_agree_on_the_sign": "too close to tell"}, "the wurtzite phase's C33, in GPa": {"r²SCAN+rVV10": 0, "r²SCAN": 0, "PBEsol": 0, "LDA": -2, "methods_agree_on_the_sign": "too close to tell"}}, "r²SCAN+rVV10_structure_of_the_wurtzite_phase": {"cell_A": [[9.211, 0.0, 0.0], [0.0, 10.636, 0.0], [0.0, 0.0, 10.08]], "fractional_positions": {"Ga": "0.9973 0.9977 0.0021; 0.1687 0.2522 0.0009; 0.9965 0.1726 0.2511; 0.1686 0.4243 0.2476; 0.0065 0.9990 0.5023; 0.1747 0.2506 0.5010; 0.0004 0.1667 0.7518; 0.1806 0.4273 0.7474; 0.9936 0.4985 0.0070; 0.1777 0.7458 0.0009; 0.9965 0.6639 0.2517; 0.1756 0.9098 0.2590; 0.0037 0.5020 0.4958; 0.1836 0.7415 0.5021; 0.0052 0.6662 0.7529; 0.1776 0.9077 0.7444; 0.3404 0.9995 0.0001; 0.5004 0.2501 0.9940; 0.3363 0.1625 0.2572; 0.5019 0.4292 0.2478; 0.4904 0.2561 0.5072; 0.3349 0.1699 0.7441; 0.3406 0.5071 0.9876; 0.5022 0.7501 0.0068; 0.5002 0.9071 0.2510; 0.4897 0.7425 0.4939; 0.4965 0.9116 0.7506; 0.8288 0.2484 0.0077; 0.6632 0.1730 0.2448; 0.6550 0.0034 0.5007; 0.8304 0.2537 0.4954; 0.6596 0.1710 0.7569; 0.8257 0.4162 0.7492; 0.6670 0.4998 0.0077; 0.8232 0.7534 0.0080; 0.8233 0.9151 0.2475; 0.6558 0.5009 0.4950; 0.8285 0.7517 0.4977; 0.6555 0.6599 0.7507; 0.8255 0.9180 0.7577", "B": "0.3353 0.9970 0.5024; 0.4972 0.4281 0.7483; 0.3402 0.6562 0.2478; 0.3343 0.5008 0.4593; 0.3452 0.6586 0.7492; 0.6645 0.0004 0.0018; 0.8325 0.4240 0.2563; 0.6690 0.6586 0.2573", "N": "0.0015 0.9949 0.1941; 0.1706 0.2527 0.1927; 0.0026 0.1699 0.4401; 0.1931 0.4281 0.4428; 0.0017 0.9932 0.6932; 0.1659 0.2561 0.6891; 0.9987 0.1672 0.9432; 0.1660 0.4219 0.9418; 0.9772 0.4897 0.2013; 0.1939 0.7343 0.1971; 0.0041 0.6741 0.4406; 0.1928 0.9213 0.4523; 0.9977 0.4986 0.6856; 0.1959 0.7288 0.6944; 0.9972 0.6710 0.9470; 0.1696 0.9148 0.9366; 0.3361 0.9968 0.1874; 0.4943 0.2603 0.1856; 0.3354 0.1422 0.4497; 0.4714 0.4267 0.4386; 0.3369 0.0019 0.6652; 0.4966 0.2798 0.6983; 0.3325 0.1650 0.9335; 0.5057 0.4169 0.9174; 0.3351 0.5228 0.1839; 0.5000 0.7245 0.2038; 0.3347 0.6399 0.4141; 0.4762 0.9213 0.4456; 0.3592 0.5132 0.7067; 0.4789 0.7379 0.6897; 0.3418 0.6724 0.9124; 0.5229 0.9249 0.9469; 0.6620 0.0027 0.1667; 0.8291 0.2781 0.1995; 0.6578 0.1724 0.4358; 0.8314 0.4215 0.4172; 0.6601 0.0029 0.6884; 0.8301 0.2479 0.6863; 0.6661 0.1443 0.9501; 0.8295 0.4139 0.9378; 0.6859 0.5108 0.2060; 0.8058 0.7379 0.2007; 0.6636 0.6674 0.4168; 0.8288 0.9223 0.4378; 0.6444 0.4894 0.6888; 0.8280 0.7476 0.6897; 0.6653 0.6643 0.9386; 0.8092 0.9277 0.9516"}}, "notes_on_the_results": {"doubts": ["The methods disagree widely on the wurtzite phase's d33 with its plane clamped, in pm/V: from -3.83 to 0.07."]}, "run_times": ["one phase's search with PET-MAD, and its r²SCAN+rVV10 relaxations in our DFT code (96 atoms): 242 s on 4 vCPUs (AMD EPYC).", "one phase's search with PET-MAD, and its r²SCAN+rVV10 relaxations in our DFT code (96 atoms): 132 s on 8 vCPUs (AMD EPYC).", "one phase's r²SCAN+rVV10 relaxations in our DFT code as a clamped film, with starts and steps from PET-MAD (96 atoms): 133 s on 8 vCPUs (AMD EPYC).", "r²SCAN+rVV10 relaxations and responses to fields and strains, for 1 phase, in our DFT code (96 atoms): 94 s on one H200.", "the phases relaxed again in r²SCAN, in our DFT code, with steps from PET-MAD (96 atoms): 72 s on 8 vCPUs (AMD EPYC).", "r²SCAN relaxations and responses to fields and strains, for 1 phase, in our DFT code (96 atoms): 71 s on one H200.", "the phases relaxed again in PBEsol, in our DFT code, with steps from PET-MAD (96 atoms): 81 s on 8 vCPUs (AMD EPYC).", "PBEsol relaxations and responses to fields and strains, for 1 phase, in our DFT code (96 atoms): 63 s on one H200.", "the phases relaxed again in LDA, in our DFT code, with steps from PET-MAD (96 atoms): 94 s on 8 vCPUs (AMD EPYC).", "LDA relaxations and responses to fields and strains, for 1 phase, in our DFT code (96 atoms): 47 s on one H200.", "HSE06 single points in our DFT code, with a search for lower electronic states (96 atoms): 11 s on one H200."]}